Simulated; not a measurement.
{"formula": "Rb2PuO4", "space_group": "I4/mmm", "property": "magnetic ground state among collinear orders", "method": {"name": "r²SCAN", "program": "dft", "known_error": "On compounds of Ce, Yb and the actinides in our tests, it told rightly whether a magnet has a net moment or is an antiferromagnet in 29 of 41, and gave moments to 30 of 43 that have no magnetic order."}, "notes": ["The moments are spins alone, and a site's is that within a sphere whose radius is about 0.4 of its atom's shortest bond.", "A label such as O2 counts that element's sites, in the structure's order.", "The values with spin–orbit coupling rest on a further run, with no atom moved and the spins started along c. All the others leave it out. A small change in an actinide's spin doesn't show that the coupling matters little.", "A partly filled 5f shell has several states in r²SCAN, and a calculation can end in one that is up to 0.1 eV per atom above the lowest, with another gap and another ranking of the magnetic orders.", "The moments on plutonium are the spins alone, without the orbital moment, which opposes the spin and is usually as large or larger. The real moments on plutonium, and their order, may be quite different, or they may vanish.", "r²SCAN puts the filled 5f levels of plutonium too high and the empty ones too low, so the real gap may be much wider than r²SCAN's, as it was by 1.5 to 2 eV in our tests of three dioxides.", "The ground state's two gaps alone don't show whether spin–orbit coupling has inverted the bands.", "With spin–orbit coupling a gap in r²SCAN is usually too narrow, unless the bands are inverted, so it needn't be nearer the real one than the gap without."], "caution": "Some of these results are doubtful; see the notes after them.", "values": {"magnetic_order": "antiferromagnetic", "kind_of_order_is_decided_in_this_method": true, "net_moment_μB_per_formula_unit": 0.0, "site_moments_μB": {"Pu": [1.9, -1.9], "O2": [0.11, -0.11]}, "with_spin_orbit": {"sizes_of_spin_moments_μB": {"Pu": 1.71}}, "without_it_on_the_same_k_points": {"sizes_of_spin_moments_μB": {"Pu": 1.9}}, "list_of_orders": [{"order": "the ground state's order (spins opposed in all of the Pu–Pu pairs at 4.34 Å and half at 7.54 Å)", "energy_meV_per_magnetic_atom": -12.7}, {"order": "parallel spins", "energy_meV_per_magnetic_atom": 0}, {"order": "spins opposed in none of the Pu–Pu pairs at 4.34 Å and all at 7.54 Å", "energy_meV_per_magnetic_atom": 0.1}, {"order": "spins opposed in half of the Pu–Pu pairs at 4.34 Å and half at 7.54 Å", "energy_meV_per_magnetic_atom": 2.5}]}, "structure": {"cell": {"a": 4.339, "c": 13.778}, "sites": [["Rb", "4e", 0, 0, 0.3496], ["Pu", "2a", 0, 0, 0], ["O", "4c", 0, 0.5, 0], ["O", "4e", 0, 0, 0.1366]], "relaxed_in": "r²SCAN", "starting_structure": "a calculated one from the Materials Project"}, "ground_state": {"method": "r²SCAN", "program": "dft", "energy_above_hull_meV_per_atom": 0}, "notes_on_the_results": {"notes": ["By their coarse meshes of k-points, the list's energies can be several meV off.", "Spins are opposed in all of the Pu–Pu pairs at 4.34 Å and in none at 6.14 Å. The spins form alternating (110) layers, 3.1 Å apart. The pairs that O bridges at over 140° are Pu–O–Pu at 4.34 Å (180°), all opposed.", "This is the lowest state found from nine collinear starts. The list's distances and energies, per Pu, are from rougher runs with fewer k-points, on the structure to which parallel spins first relaxed. With the two compared states relaxed and with the full k-points, this state lies 7.3 meV per Pu below parallel spins. The list leaves out the state without moments, which lies at +530. In the list, the states at 0 and +0.1 are metals.", "The starting structure's symmetry leaves electrons in a partly filled degenerate level, which this order's lower symmetry splits. Parallel spins weren't found with the same distortion, so the small difference between the two may hold more than a coupling of the spins.", "Spin–orbit coupling, which the search of orders leaves out, splits an f shell's levels by itself, so the real crystal may gain nothing by distorting."]}}